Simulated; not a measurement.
{"formula": "BaLa2F8", "space_group": "C2/m", "property": "band gap under pressure", "method": {"name": "r²SCAN, from cells of slightly less and more volume with the shape and atoms relaxed, at 0 K", "program": "dft", "known_error": "In our tests of r²SCAN on nine mostly stiff crystals without moments, the gap's dE/d ln V was on average 1.0 eV from the measured one and its dE/dP 7 meV per GPa, though a soft crystal's error per GPa can be many times that."}, "notes": ["The remaining notes are on the crystal's structure and ground state.", "The gap of a halide in r²SCAN is typically 25 to 35% too narrow, by our tests."], "caution": "Some of these results are doubtful; see the notes after them.", "values": {"gap_slope_with_pressure_meV_per_GPa": 34.1, "gap_slope_with_log_volume_eV": -2.36, "least_direct_gap_slope_with_log_volume_eV": -2.2, "hydrostatic_bulk_modulus_GPa": 69.4}, "structure": {"cell": {"a": 7.348, "b": 11.025, "c": 4.44, "beta": 101.82}, "sites": [["Ba", "2a", 0, 0, 0], ["La", "4h", 0, 0.323, 0.5], ["F", "4g", 0, 0.2447, 0], ["F", "4i", 0.377, 0, 0.2043], ["F", "8j", 0.1862, 0.1358, 0.5663]], "relaxed_in": "r²SCAN", "starting_structure": "a calculated one, made by putting other elements into a structure from the Materials Project or the Crystallography Open Database and relaxing it with the learned potential PET-OMat"}, "ground_state": {"method": "r²SCAN", "program": "dft", "energy_above_hull_meV_per_atom": 39, "band_gap_eV": 7.34, "magnetic_order": "none"}, "notes_on_the_results": {"notes": ["With 2% less and more volume (steps of 0.02 in ln V), and the shape and atoms relaxed, the pressure changes by +1.45 and −1.32 GPa, which is a bulk modulus of 69.4 GPa. Each 1% of volume changes a by 0.30%, b by 0.25% and c by 0.40%, and the angles too.", "The r²SCAN gap changes by +47 meV when squeezed and by −48 meV when stretched, so dE/d ln V is −2.36 eV and dE/dP is 34.1 meV per GPa.", "The least direct gap changes by +44 meV when squeezed and by −44 meV when stretched, so its dE/d ln V is −2.20 eV and its dE/dP is 31.8 meV per GPa.", "In this method a strain lowers the structure's energy, so it is mechanically unstable, and these results are for it with its symmetry kept."]}, "run_times": {"this_property": ["r²SCAN relaxation in a fixed cell, 7 runs (11 atoms, 224 k-points): from 8 s (2 steps) to 20 s (3 steps) on 16 vCPUs (AMD EPYC), summing to 1.7 min.", "r²SCAN single point with band energies, 3 runs (11 atoms): from 13 s (75 k-points, bands at 45 k-points) to 15 s (54 k-points, bands at 67 k-points) on 4 vCPUs (AMD EPYC), summing to 43 s.", "Together these used 30 vCPU-minutes."]}}